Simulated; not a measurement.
{"formula": "RbAlSe2", "space_group": "Fddd", "property": "band gap", "method": {"name": "HSE06, without phonons or spin–orbit coupling, but for the values that name the coupling", "program": "dft", "known_error": "In our tests on 150 semiconductors to which it gave 1 to 4 eV, HSE06 missed the measured gap by 0.3 eV on average, and was up to about 1 eV too narrow in ionic ones."}, "structure": {"origin_choice": 2, "cell": {"a": 5.961, "b": 13.725, "c": 24.114}, "sites": [["Rb", "16g", 0.125, 0.125, 0.3049], ["Al", "8a", 0.125, 0.125, 0.125], ["Al", "8b", 0.125, 0.125, 0.625], ["Se", "32h", 0.1238, 0.2783, 0.4294]], "relaxed_in": "r²SCAN+rVV10", "starting_structure": "a calculated one from the Open Quantum Materials Database"}, "values": {"band_gap_eV": 3.58, "gap_type": "direct", "valence_top_at": "Γ", "conduction_bottom_at": "Γ", "least_direct_gap_eV": 3.58, "band_gap_with_spin_orbit_eV": 3.58}, "ground_state": {"method": "r²SCAN+rVV10", "program": "dft", "energy_above_hull_meV_per_atom": 24, "band_gap_eV": 3.12, "magnetic_order": "none"}, "notes_on_the_results": {"notes": ["Spin–orbit coupling doesn't change the gap in r²SCAN on this structure, and so is taken not to change HSE06's.", "The remaining notes are on the crystal's structure and ground state.", "The crystal lies 24 meV per atom above another structure of this formula, one from Alexandria in space group C2/c."]}, "run_times": {"this_property": ["HSE06 single point with band energies (16 atoms, 15 k-points, bands at 6 k-points): 24 s on 16 vCPUs (Intel Xeon).", "r²SCAN single point, 2 runs (16 atoms): 13 s (20 k-points) and 22 s (80 k-points) on 4 vCPUs (Intel Xeon).", "r²SCAN single point with band energies (16 atoms, 20 k-points, bands at 45 k-points): 12 s on 16 vCPUs (AMD EPYC).", "r²SCAN single point with band energies (16 atoms, 20 k-points, bands at 4 k-points): 17 s on 4 vCPUs (Intel Xeon).", "r²SCAN+SOC single point with band energies (16 atoms, 20 k-points, with a search for the band edges over many further k-points): 25 s on 16 vCPUs (AMD EPYC).", "Together these used 20 vCPU-minutes.", "Of these, the runs added for a study of the band edges with spin–orbit coupling (methods run: r²SCAN, r²SCAN+SOC) used 13 vCPU-minutes.", "A calculation may also rest on runs that weren't added for it."]}}